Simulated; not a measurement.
{"formula": "RbNpF6", "space_group": "R-3", "property": "magnetic ground state among collinear orders", "method": {"name": "r²SCAN", "program": "dft", "known_error": "On compounds of Ce, Yb and the actinides in our tests, it told rightly whether a magnet has a net moment or is an antiferromagnet in 29 of 41, and gave moments to 30 of 43 that have no magnetic order."}, "notes": ["The moments are spins alone, and a site's is that within a sphere whose radius is about 0.4 of its atom's shortest bond.", "The values with spin–orbit coupling rest on a further run, with no atom moved and the spins started along c. All the others leave it out. A small change in an actinide's spin doesn't show that the coupling matters little.", "A partly filled 5f shell has several states in r²SCAN, and a calculation can end in one that is up to 0.1 eV per atom above the lowest, with another gap and another ranking of the magnetic orders.", "The moments on neptunium are the spins alone, without the orbital moment, which opposes the spin and is usually as large or larger. The real moments on neptunium, and their order, may be quite different, or they may vanish.", "r²SCAN puts the filled 5f levels of neptunium too high and the empty ones too low, so the real gap may be much wider than r²SCAN's, as it was by 1.5 to 2 eV in our tests of three dioxides.", "With spin–orbit coupling a gap in r²SCAN is usually too narrow, so it needn't be nearer the real one than the gap without."], "caution": "Some of these results are doubtful; see the notes after them.", "values": {"magnetic_order": "ferromagnetic", "kind_of_order_is_decided_in_this_method": false, "net_moment_μB_per_formula_unit": 2.0, "magnetisation_T": 0.17, "site_moments_μB": {"Np": 1.77}, "with_spin_orbit": {"sizes_of_spin_moments_μB": {"Np": 1.65}, "net_spin_moment_μB_per_formula_unit": 1.88}, "without_it_on_the_same_k_points": {"sizes_of_spin_moments_μB": {"Np": 1.77}, "net_spin_moment_μB_per_formula_unit": 2.0}, "list_of_orders_from_another_structure_or_filling": [{"order": "parallel spins", "energy_meV_per_magnetic_atom": 0}, {"order": "spins opposed in none of the Np–Np pairs at 5.12 Å, none at 5.15 Å and all at 5.32 Å", "energy_meV_per_magnetic_atom": 0.0}, {"order": "spins opposed in all of the Np–Np pairs at 5.12 Å, none at 5.15 Å and all at 5.32 Å", "energy_meV_per_magnetic_atom": 0.0}, {"order": "spins opposed in none of the Np–Np pairs at 5.12 Å, all at 5.15 Å and none at 5.32 Å", "energy_meV_per_magnetic_atom": 0.1}]}, "structure": {"cell": {"a": 7.746, "c": 7.938}, "sites": [["Rb", "3a", 0, 0, 0], ["Np", "3b", 0, 0, 0.5], ["F", "18f", 0.0512, 0.2342, 0.6571]], "relaxed_in": "r²SCAN", "starting_structure": "a calculated one from the Alexandria database"}, "ground_state": {"method": "r²SCAN", "program": "dft", "energy_above_hull_meV_per_atom": 0}, "notes_on_the_results": {"notes": ["By their coarse meshes of k-points, the list's energies can be several meV off.", "The runs in the list of orders had another structure, spin state or filling of the orbitals than the ground state, so their energies don't measure the coupling of its spins.", "The lowest orders that were compared lie within 1 meV per magnetic atom of each other, so in this method the crystal would order only below about 10 K, if at all, unless other pairs of spins couple more strongly.", "Learned potentials relaxed some other structures of this formula and put them higher, and DFT didn't calculate them, so one may still be lower.", "The magnetic order is undecided, since the lowest states are too close to rank with confidence. One of them has opposed spins and no net moment, and the values are for another.", "This is the lowest state found from 13 collinear starts. The list's distances and energies, per Np, are from rougher runs with fewer k-points, on one structure close to the final one. With the two compared states relaxed and with the full k-points, the best other state lies within 0.1 meV per Np of it. The list leaves out further states, from +0.1 up.", "Parallel spins gain 327 meV per Np on leaving the crystal's symmetry, under which the electrons share a degenerate level's orbitals equally. That comes from filling some of those orbitals rather than others, together with the distortion, and mostly from the filling if the atoms hardly move.", "Spin–orbit coupling, which the search of orders leaves out, splits an f shell's levels by itself, so the real crystal may gain nothing by distorting.", "A distortion to a lower symmetry strains the crystal by up to 2.5% and shifts atoms by up to 0.05 Å, which is averaged out in the structure that is given."]}}